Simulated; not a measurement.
{"formula": "MgSO4·H2O", "space_group": "C2/c", "property": "elastic stiffness", "method": {"name": "r²SCAN, from the stresses under strains of about 1% with the atoms relaxed, at 0 K", "program": "dft", "known_error": "In our tests of r²SCAN on semiconductors and insulators without moments, the bulk modulus was typically 6% from the measured one (167 crystals), and the shear modulus 4%, mostly too high (57)."}, "notes": ["The constants are the independent ones, in Voigt's notation, with x along a and y in the plane of a and b.", "The first three moduli are a polycrystal's, as Hill's means of Reuss's and Voigt's bounds, and they give the sound speeds and the Debye temperature. The hydrostatic bulk modulus is a single crystal's, in the limit of zero pressure. The minimum conductivity is Cahill's estimate of what vibrations alone would carry in the same solid fully disordered, at high temperature, and isn't the crystal's.", "An elastically stable crystal can still have unstable vibrations.", "The remaining notes are on the crystal's structure and ground state.", "The gap in r²SCAN is typically 20 to 30% too narrow, by our tests."], "structure": {"cell": {"a": 6.783, "b": 7.775, "c": 7.507, "beta": 116.09}, "sites": [["Mg", "4c", 0.25, 0.25, 0], ["H", "8f", 0.0875, 0.0439, 0.7057], ["S", "4e", 0, 0.4113, 0.25], ["O", "4e", 0, 0.8812, 0.25], ["O", "8f", 0.0259, 0.3037, 0.1013], ["O", "8f", 0.1972, 0.477, 0.8466]], "relaxed_in": "r²SCAN", "starting_structure": "a measured one from the Crystallography Open Database"}, "values": {"bulk_modulus_GPa": 57.9, "shear_modulus_GPa": 32.9, "young_modulus_GPa": 83.1, "poisson_ratio": 0.26, "elastically_stable": true, "elastic_constants_GPa": {"C11": 144, "C12": 65.5, "C13": 31.2, "C22": 89.1, "C23": 26.8, "C33": 83.8, "C44": 31.7, "C55": 46.8, "C66": 32.5, "C15": -29.7, "C25": -9.1, "C35": -8.0, "C46": 5.3}, "density_g_per_cm3": 2.58, "hydrostatic_bulk_modulus_GPa": 53.1, "bulk_modulus_bounds_GPa": [53.1, 62.7], "shear_modulus_bounds_GPa": [30.8, 35.1], "universal_anisotropy_index": 0.89, "bulk_over_shear_modulus": 1.76, "young_moduli_along_x_y_z_GPa": [83.5, 56.7, 74.2], "linear_compressibilities_along_x_y_z_per_TPa": [2.78, 6.91, 9.13], "longitudinal_sound_speed_km_per_s": 6.28, "transverse_sound_speed_km_per_s": 3.57, "mean_sound_speed_km_per_s": 3.97, "debye_temperature_K": 551, "minimum_lattice_thermal_conductivity_W_per_m_K": 1.6}, "measured": ["The measured bulk modulus is 48.1 GPa, by x-ray diffraction under pressure, on a single crystal (quoted by Pardo et al., American Mineralogist, 2023).", "A bulk modulus that is fitted to volumes under pressure depends on how fast the fit lets it rise with pressure, and can be off by several per cent. At room temperature it also tends to lie below its value at 0 K.", "Measured: bulk modulus 48.1 GPa (high-pressure XRD).", "Measured: density 2.571 g/cm³ (kieserite, specific gravity).", "Measured: density 2.57 g/cm³ (monoclinic, 298 K)."], "ground_state": {"method": "r²SCAN", "program": "dft", "energy_above_hull_meV_per_atom": 0, "magnetic_order": "none"}, "run_times": {"this_property": ["r²SCAN relaxation in a fixed cell for the elastic constants, 9 runs (18 atoms, 135 k-points): from 8 s (3 steps) to 31 s (5 steps) on 16 vCPUs (AMD EPYC), summing to 2.8 min."]}}